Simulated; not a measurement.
{"formula": "La6Bi2As3Te", "space_group": "C2/m", "property": "relaxed structure and formation energy", "method": {"name": "r²SCAN+rVV10", "program": "dft"}, "notes": ["A learned potential took the relaxation's first steps, and DFT finished it. No distortion of lower symmetry was looked for, except any that an order of spins or orbitals brings, so the crystal may be unstable against one.", "The values with spin–orbit coupling rest on a further run, with no atom moved. All the others leave it out.", "The hull is built from a list of measured and predicted phases of these elements, in the same method. Most of those were relaxed by a learned potential and then loosely by DFT, which in a few left the potential's cell as it was.", "Without spin–orbit coupling, which lowers free atoms of Tl, Pb, Bi and Po, the cohesive energy is too high.", "The states at the Fermi level are averaged over about 0.1 eV.", "A label such as La1 counts that element's sites, in the structure's order.", "The formation energy is relative to double hcp La, rhombohedral Bi, grey As and trigonal Te.", "Our list of phases has no other structure of this formula, so none was compared."], "values": {"formation_energy_eV_per_atom": -1.679, "energy_above_hull_meV_per_atom": 12, "cohesive_energy_eV_per_atom": 5.19, "band_gap_eV": 0.0, "states_at_fermi_level_per_eV_per_atom": 0.23, "unenhanced_sommerfeld_coefficient_mJ_per_K2_per_mol_of_atoms": 0.55, "density_g_per_cm3": 6.88, "volume_Å3_per_atom": 32.27, "magnetic_order": "none", "formation_energy_with_spin_orbit_eV_per_atom": -1.677, "band_gap_with_spin_orbit_eV": 0.0, "states_at_fermi_level_with_spin_orbit_per_eV_per_atom": 0.24, "dimensions_of_bonding": 3, "is_polar": false, "nearest_neighbours_Å": {"La–As": 3.08, "La–Bi": 3.26, "La–Te": 3.28}, "neighbours": {"La1": "3 As at 3.11 Å and 3 Bi (2 at 3.27 and 1 at 3.28 Å)", "La2": "3 As at 3.10 Å, 2 Bi at 3.26 Å and 1 Te at 3.28 Å [LaAs₃Te, with angles of 90, 93 and 176°]", "La3": "3 As at 3.08 Å, 1 Bi at 3.26 Å and 2 Te at 3.29 Å", "Bi": "6 La (3 at 3.26, 2 at 3.27 and 1 at 3.28 Å) [octahedron, angles 86 to 95°]", "As1 and As2": "6 La at 3.08 to 3.11 Å [AsLa₆ octahedron, angles 87 to 94°]", "Te": "6 La (2 at 3.28 and 4 at 3.29 Å) [TeLa₆ octahedron, angles 86 to 94°]"}, "lowest_mixture_of_other_formulas": [{"formula": "La5As4Te", "space_group": "C2/m", "share_of_atoms": 0.417, "formation_energy_eV_per_atom": -1.876, "structure_is_by_analogy": true}, {"formula": "LaBi", "space_group": "Fm-3m", "share_of_atoms": 0.333, "formation_energy_eV_per_atom": -1.305, "structure_is_from": "the Materials Project"}, {"formula": "La3As2Te", "space_group": "P-3m1", "share_of_atoms": 0.25, "formation_energy_eV_per_atom": -1.896, "structure_is_from": "OQMD"}], "energy_above_that_mixture_meV_per_atom": 12}, "structure": {"cell": {"a": 19.683, "b": 4.483, "c": 9.046, "beta": 103.98}, "sites": [["La", "4i", 0.1627, 0, 0.0937], ["La", "4i", 0.1718, 0, 0.5728], ["La", "4i", 0.4954, 0, 0.7638], ["Bi", "4i", 0.3343, 0, 0.1685], ["As", "2a", 0, 0, 0], ["As", "4i", 0.3342, 0, 0.666], ["Te", "2c", 0, 0, 0.5]], "relaxed_in": "r²SCAN+rVV10", "before_relaxation": {"source": "a calculated one from the Alexandria database", "space_group": "C2/m", "cell": {"a": 19.744, "b": 4.497, "c": 9.081, "beta": 104.06}, "sites": [["La", "4i", 0.1623, 0, 0.0943], ["La", "4i", 0.1716, 0, 0.5718], ["La", "4i", 0.4951, 0, 0.7634], ["Bi", "4i", 0.3342, 0, 0.1683], ["As", "2a", 0, 0, 0], ["As", "4i", 0.334, 0, 0.6661], ["Te", "2c", 0, 0, 0.5]]}}, "notes_on_the_results": {"notes": ["Through its 3 As, La1 shares edges with 3 La, and corners with 9 La (La–As–La 92 to 180°). Through its 3 As and 1 Te, La2 shares edges with 5 La, and corners with 10 La (La–As/Te–La 92 to 180°). Through its 3 As and 2 Te, La3 shares edges with 8 La, and corners with 9 La (La–As/Te–La 93 to 180°). That count leaves out Bi.", "No lower state came from starting with parallel spins."], "on_the_method": {"known_error": "On compounds with a large volume per atom in our tests, it missed measured formation enthalpies by 0.06 eV per atom and volumes by 1.7% on average. Its competing phases and elements may have used any of our builds. Put on one zero, their energies agreed within 0.13 meV per atom in nine of ten, but about one magnetic run in fifty ended in another state."}}, "run_times": {"relaxation_and_ground_state": ["The learned potential PET-MAD, first guess at the structure, which DFT may not use (12 atoms): 13 s on 4 vCPUs (Intel Xeon).", "r²SCAN+rVV10 single point (12 atoms, 24 k-points, spin-polarised): 23 s on 4 vCPUs (AMD EPYC).", "r²SCAN+rVV10 single point, 4 runs (12 atoms): from 8 s (96 k-points, light settings) to 20 s (270 k-points) on 16 vCPUs (AMD EPYC), summing to 52 s.", "r²SCAN+rVV10 relaxation (12 atoms, 108 k-points, 4 steps): 19 s on 16 vCPUs (AMD EPYC).", "r²SCAN+rVV10 single point with band energies (12 atoms, 135 k-points, bands at 196 k-points): 23 s on 16 vCPUs (AMD EPYC).", "r²SCAN+rVV10 single point with density of states (12 atoms, 80 k-points, 640-point k-mesh for the density of states): 21 s on 16 vCPUs (AMD EPYC).", "r²SCAN+rVV10+SOC single point with density of states (12 atoms, 80 k-points, 640-point k-mesh for the density of states): 90 s on 16 vCPUs (AMD EPYC).", "Together these used 57 vCPU-minutes."]}}